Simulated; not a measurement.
{"formula": "K2Ga2Sn", "space_group": "I4/mmm", "property": "electric field gradients and quadrupole couplings", "method": {"name": "r²SCAN", "program": "dft", "known_error": "In our tests on 74 crystals, 83 quadrupole couplings of various elements lay typically 10% from the measured ones, and within 25% four times in five, though small ones can be far off."}, "notes": ["The gradients are for atoms at rest. Vzz is the tensor's principal value of largest size. A coupling is the size of eQVzz/h, for the isotope's tabulated quadrupole moment Q (Stone, IAEA, INDC(NDS)-0833, 2021). A site's number counts its element's sites in the structure's order.", "Spin–orbit coupling is left out, which can move the gradients at and beside Sn. In our tests it moved some heavy elements' by next to nothing, and Bi's in Bi₂Se₃ by over half."], "caution": "Some of these results are doubtful; see the notes after them.", "values": {"sites": {"K1": {"Vzz_1e21_V_per_m2": -0.17, "asymmetry": 0.0, "isotope": "39K", "quadrupole_coupling_size_MHz": 0.251, "highest_NQR_line_MHz": 0.126}, "K2": {"Vzz_1e21_V_per_m2": 1.76, "asymmetry": 0.0, "isotope": "39K", "quadrupole_coupling_size_MHz": 2.56, "highest_NQR_line_MHz": 1.28}, "Ga": {"Vzz_1e21_V_per_m2": 8.43, "asymmetry": 0.23, "Vzz_axis": "along c", "isotope": "69Ga", "quadrupole_coupling_size_MHz": 34.9, "highest_NQR_line_MHz": 17.6}, "Sn": {"Vzz_1e21_V_per_m2": 2.31, "asymmetry": 0.0}}}, "structure": {"cell": {"a": 6.059, "c": 17.219}, "sites": [["K", "4d", 0, 0.5, 0.25], ["K", "4e", 0, 0, 0.4008], ["Ga", "8i", 0.2965, 0, 0], ["Sn", "4e", 0, 0, 0.1339]], "relaxed_in": "r²SCAN", "starting_structure": "a calculated one, made by putting other elements into a structure from the Materials Project or the Crystallography Open Database and relaxing it with the learned potential PET-OMat"}, "ground_state": {"method": "r²SCAN", "program": "dft", "energy_above_hull_meV_per_atom": 90, "magnetic_order": "none"}, "notes_on_the_results": {"notes": ["By Löwdin's projections, Ga's p orbital along the axis of Vzz holds 0.65 electrons, and the two across it 0.80 each on average. These counts move charge from anions to cations, so they compare only between sites with like neighbours, and to about 0.03 electron. In our tests an imbalance of under 0.2 electron followed the gradient poorly.", "At K1, K2 and Sn, a coarser mesh of k-points may change the gradient by up to a quarter, or by 0.04 × 10²¹ V/m² where it is small."]}, "run_times": {"this_property": ["r²SCAN single point with electric field gradients, 2 runs (10 atoms): 13 s (784 k-points) and 26 s (1,600 k-points) on 16 vCPUs (Intel Xeon).", "r²SCAN single point (10 atoms, 256 k-points): 36 s on 4 vCPUs (Intel Xeon).", "Together these used 13 vCPU-minutes."]}}